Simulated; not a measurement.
{"series": "A free film of polar orthorhombic (Pmn2₁) HfO2 with (101) faces, 6 layers of cations thick, at its crystal's own lattice", "what_changes": "what cancels the polarisation's bound charge", "about": "These values are gathered from the members' own records, and the series may have further members that aren't given here. A pair of members is compared in the methods that have both. The methods disagree on it if two put it in opposite orders, each by more than any stated margin, and it's otherwise too close to tell if one is within that margin. Signs are counted likewise. A percentage is null where the mean size is within the margin. Agreement between methods doesn't show that they're right.", "quantities": [{"quantity": "the film's gap, in eV", "methods_and_checks": [{"for": ["nothing"], "about": "Single points, in VASP unless another code is named, on r²SCAN+rVV10 structures that the learned potential PET-MAD searched, at 0 K with static nuclei. One-shot HSE06 is HSE06's energy and levels on r²SCAN+rVV10's orbitals, without self-consistency. The crystals' ionisation energies in HSE06, one-shot or self-consistent, against 9 from photoemission on oxides and GaN: 7% off on average (our mark is 10%), and 3 are too large in size; the changes between them are 71% off (mark 50%), and 24 of 27 go the right way. This missed our marks. A search with twice the effort, from another seed, found a lower form, by over 0.02 J/m², in 0 of 40 bare films that keep their phase. The largest gain was 0.00 J/m², or 0% of their mean surface energy. The records give the forms so found, but a film with no such start may have missed as much. One-shot gaps are wider than self-consistent ones by 10% in TiO2, 32% in CeO2, and within 5% of them in our other compounds that had both."}, {"for": ["1 × (F⁻ added on the polarisation's positive face and O replaced by F on its negative one)"], "about": "Single points, in VASP unless another code is named, on r²SCAN+rVV10 structures that the learned potential PET-MAD searched, at 0 K with static nuclei. One-shot HSE06 is HSE06's energy and levels on r²SCAN+rVV10's orbitals, without self-consistency. The crystals' ionisation energies in HSE06, one-shot or self-consistent, against 9 from photoemission on oxides and GaN: 7% off on average (our mark is 10%), and 3 are too large in size; the changes between them are 71% off (mark 50%), and 24 of 27 go the right way. This missed our marks. A search with twice the effort, from another seed, found a lower form, by over 0.02 J/m², in 3 of 34 films with an ending or moved ions that keep their phase. The largest gain was 0.09 J/m², or 8% of their mean surface energy. The records give the forms so found, but a film with no such start may have missed as much. One-shot gaps are wider than self-consistent ones by 10% in TiO2, 32% in CeO2, and within 5% of them in our other compounds that had both."}, {"for": ["1 × (OH⁻ added on the polarisation's positive face and H⁺ added on its negative one)"], "about": "Single points, in VASP unless another code is named, on r²SCAN+rVV10 structures that the learned potential PET-MAD searched, at 0 K with static nuclei. One-shot HSE06 is HSE06's energy and levels on r²SCAN+rVV10's orbitals, without self-consistency. The crystals' ionisation energies in HSE06, one-shot or self-consistent, against 9 from photoemission on oxides and GaN: 7% off on average (our mark is 10%), and 3 are too large in size; the changes between them are 71% off (mark 50%), and 24 of 27 go the right way. This missed our marks. A search with twice the effort, from another seed, found a lower form, by over 0.02 J/m², in 3 of 34 films with an ending or moved ions that keep their phase. The largest gain was 0.09 J/m², or 8% of their mean surface energy. The records give the forms so found, but a film with no such start may have missed as much. With hydrogen on the faces, the levels depend on which of several nearly tied arrangements is lowest. In 33 of our first 94 watered films with several forms, those within 0.1 eV of each other differed by over 0.5 eV in the vacuum's step, and by up to 1.9 eV, or 30% of an ionisation energy. One-shot gaps are wider than self-consistent ones by 10% in TiO2, 32% in CeO2, and within 5% of them in our other compounds that had both."}], "members": [{"member": "nothing", "note": "It has left its phase, as it was cut.", "r²SCAN+rVV10": 4.16, "one-shot HSE06": 5.38, "HSE06": 5.25}, {"member": "1 × (F⁻ added on the polarisation's positive face and O replaced by F on its negative one)", "note": "A film that we count as having left this phase is 0.08 J/m² lower in r²SCAN+rVV10. Its faces have over 11 μC/cm² of uncancelled charge.", "r²SCAN+rVV10": 3.67, "one-shot HSE06": 4.92, "HSE06": 4.72}, {"member": "1 × (OH⁻ added on the polarisation's positive face and H⁺ added on its negative one)", "note": "A film that we count as having left this phase is 0.09 J/m² lower in r²SCAN+rVV10. Its faces have over 11 μC/cm² of uncancelled charge.", "r²SCAN+rVV10": 3.55, "one-shot HSE06": 4.7, "HSE06": 4.5}], "agreement": {"margin": 0.05, "all methods": {"on_each_member's_sign": {"agree": 3, "disagree": 0}, "on_each_pair's_order": {"agree": 3, "disagree": 0}}, "one-shot HSE06 against r²SCAN+rVV10": {"on_each_member's_sign": {"agree": 3, "disagree": 0}, "on_each_pair's_order": {"agree": 3, "disagree": 0}, "mean_difference": 1.21, "mean_absolute_difference_as_percent_of_the_mean_size": 31.8, "mean_absolute_difference_in_changes_between_members_as_percent_of_their_mean_size": 16.4}, "HSE06 against r²SCAN+rVV10": {"on_each_member's_sign": {"agree": 3, "disagree": 0}, "on_each_pair's_order": {"agree": 3, "disagree": 0}, "mean_difference": 1.03, "mean_absolute_difference_as_percent_of_the_mean_size": 27.2, "mean_absolute_difference_in_changes_between_members_as_percent_of_their_mean_size": 23.0}}}, {"quantity": "the vacuum's level beside the polarisation's negative face, over that beside its positive one, in eV", "methods_and_checks": [{"for": ["nothing"], "about": "Single points, in VASP unless another code is named, on r²SCAN+rVV10 structures that the learned potential PET-MAD searched, at 0 K with static nuclei. One-shot HSE06 is HSE06's energy and levels on r²SCAN+rVV10's orbitals, without self-consistency. It hasn't been checked against measurements. A search with twice the effort, from another seed, found a lower form, by over 0.02 J/m², in 0 of 40 bare films that keep their phase. The largest gain was 0.00 J/m², or 0% of their mean surface energy. The records give the forms so found, but a film with no such start may have missed as much."}, {"for": ["1 × (F⁻ added on the polarisation's positive face and O replaced by F on its negative one)"], "about": "Single points, in VASP unless another code is named, on r²SCAN+rVV10 structures that the learned potential PET-MAD searched, at 0 K with static nuclei. One-shot HSE06 is HSE06's energy and levels on r²SCAN+rVV10's orbitals, without self-consistency. It hasn't been checked against measurements. A search with twice the effort, from another seed, found a lower form, by over 0.02 J/m², in 3 of 34 films with an ending or moved ions that keep their phase. The largest gain was 0.09 J/m², or 8% of their mean surface energy. The records give the forms so found, but a film with no such start may have missed as much."}, {"for": ["1 × (OH⁻ added on the polarisation's positive face and H⁺ added on its negative one)"], "about": "Single points, in VASP unless another code is named, on r²SCAN+rVV10 structures that the learned potential PET-MAD searched, at 0 K with static nuclei. One-shot HSE06 is HSE06's energy and levels on r²SCAN+rVV10's orbitals, without self-consistency. It hasn't been checked against measurements. A search with twice the effort, from another seed, found a lower form, by over 0.02 J/m², in 3 of 34 films with an ending or moved ions that keep their phase. The largest gain was 0.09 J/m², or 8% of their mean surface energy. The records give the forms so found, but a film with no such start may have missed as much. With hydrogen on the faces, the levels depend on which of several nearly tied arrangements is lowest. In 33 of our first 94 watered films with several forms, those within 0.1 eV of each other differed by over 0.5 eV in the vacuum's step, and by up to 1.9 eV, or 30% of an ionisation energy."}], "members": [{"member": "nothing", "note": "It has left its phase, as it was cut.", "r²SCAN+rVV10": 0.0, "r²SCAN": 0.0, "PBEsol": 0.0, "LDA": 0.0}, {"member": "1 × (F⁻ added on the polarisation's positive face and O replaced by F on its negative one)", "note": "A film that we count as having left this phase is 0.08 J/m² lower in r²SCAN+rVV10. Its faces have over 11 μC/cm² of uncancelled charge.", "r²SCAN+rVV10": 0.0, "r²SCAN": 0.0, "PBEsol": 0.01, "LDA": 0.02}, {"member": "1 × (OH⁻ added on the polarisation's positive face and H⁺ added on its negative one)", "note": "A film that we count as having left this phase is 0.09 J/m² lower in r²SCAN+rVV10. Its faces have over 11 μC/cm² of uncancelled charge.", "r²SCAN+rVV10": -0.77, "r²SCAN": -0.77, "PBEsol": -0.73, "LDA": -0.72}], "agreement": {"margin": 0.05, "all methods": {"on_each_member's_sign": {"agree": 1, "disagree": 0, "too_close_to_tell": 2}, "on_each_pair's_order": {"agree": 2, "disagree": 0, "too_close_to_tell": 1}}, "r²SCAN against r²SCAN+rVV10": {"on_each_member's_sign": {"agree": 1, "disagree": 0, "too_close_to_tell": 2}, "on_each_pair's_order": {"agree": 2, "disagree": 0, "too_close_to_tell": 1}, "mean_difference": 0.0, "mean_absolute_difference_as_percent_of_the_mean_size": 0.0, "mean_absolute_difference_in_changes_between_members_as_percent_of_their_mean_size": 0.0}, "PBEsol against r²SCAN+rVV10": {"on_each_member's_sign": {"agree": 1, "disagree": 0, "too_close_to_tell": 2}, "on_each_pair's_order": {"agree": 2, "disagree": 0, "too_close_to_tell": 1}, "mean_difference": 0.0167, "mean_absolute_difference_as_percent_of_the_mean_size": 6.5, "mean_absolute_difference_in_changes_between_members_as_percent_of_their_mean_size": 5.2}, "LDA against r²SCAN+rVV10": {"on_each_member's_sign": {"agree": 1, "disagree": 0, "too_close_to_tell": 2}, "on_each_pair's_order": {"agree": 2, "disagree": 0, "too_close_to_tell": 1}, "mean_difference": 0.0233, "mean_absolute_difference_as_percent_of_the_mean_size": 9.1, "mean_absolute_difference_in_changes_between_members_as_percent_of_their_mean_size": 6.5}}}, {"quantity": "the polar shift in the film's middle, as a percentage of the crystal's", "methods_and_checks": [{"for": ["nothing"], "about": "Single points, in VASP unless another code is named, on r²SCAN+rVV10 structures that the learned potential PET-MAD searched, at 0 K with static nuclei. One-shot HSE06 is HSE06's energy and levels on r²SCAN+rVV10's orbitals, without self-consistency. It hasn't been checked against measurements. A search with twice the effort, from another seed, found a lower form, by over 0.02 J/m², in 0 of 40 bare films that keep their phase. The largest gain was 0.00 J/m², or 0% of their mean surface energy. The records give the forms so found, but a film with no such start may have missed as much."}, {"for": ["1 × (F⁻ added on the polarisation's positive face and O replaced by F on its negative one)"], "about": "Single points, in VASP unless another code is named, on r²SCAN+rVV10 structures that the learned potential PET-MAD searched, at 0 K with static nuclei. One-shot HSE06 is HSE06's energy and levels on r²SCAN+rVV10's orbitals, without self-consistency. It hasn't been checked against measurements. A search with twice the effort, from another seed, found a lower form, by over 0.02 J/m², in 3 of 34 films with an ending or moved ions that keep their phase. The largest gain was 0.09 J/m², or 8% of their mean surface energy. The records give the forms so found, but a film with no such start may have missed as much."}, {"for": ["1 × (OH⁻ added on the polarisation's positive face and H⁺ added on its negative one)"], "about": "Single points, in VASP unless another code is named, on r²SCAN+rVV10 structures that the learned potential PET-MAD searched, at 0 K with static nuclei. One-shot HSE06 is HSE06's energy and levels on r²SCAN+rVV10's orbitals, without self-consistency. It hasn't been checked against measurements. A search with twice the effort, from another seed, found a lower form, by over 0.02 J/m², in 3 of 34 films with an ending or moved ions that keep their phase. The largest gain was 0.09 J/m², or 8% of their mean surface energy. The records give the forms so found, but a film with no such start may have missed as much. With hydrogen on the faces, the levels depend on which of several nearly tied arrangements is lowest. In 33 of our first 94 watered films with several forms, those within 0.1 eV of each other differed by over 0.5 eV in the vacuum's step, and by up to 1.9 eV, or 30% of an ionisation energy."}], "members": [{"member": "nothing", "note": "It has left its phase, as it was cut."}, {"member": "1 × (F⁻ added on the polarisation's positive face and O replaced by F on its negative one)", "note": "A film that we count as having left this phase is 0.08 J/m² lower in r²SCAN+rVV10. Its faces have over 11 μC/cm² of uncancelled charge.", "r²SCAN+rVV10": 124.0}, {"member": "1 × (OH⁻ added on the polarisation's positive face and H⁺ added on its negative one)", "note": "A film that we count as having left this phase is 0.09 J/m² lower in r²SCAN+rVV10. Its faces have over 11 μC/cm² of uncancelled charge.", "r²SCAN+rVV10": 123.0}]}]}